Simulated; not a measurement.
{"formula": "BaCa2GeBr8", "space_group": "P2/m", "property": "orbital make-up of the electronic states", "method": {"name": "r²SCAN+rVV10, with Löwdin's projections of the states", "program": "our DFT code", "known_error": "In our tests on 61 crystals, our DFT code and VASP agreed within 0.05 eV on a centre and 1 point on a share nine times in ten, but another choice of orbitals often changes a share by 10 to 60% of itself, and typically moves a centre by 0.1 eV, or by 0.3 for an early metal's d and 0.7 for a metal's p."}, "notes": ["Our DFT code projects the states on free atoms' orbitals, made orthogonal by Löwdin's method, and our own script averages over energy, so counts and shares are approximate.", "A shell's centre is the mean energy of the middle 80% of its filled states, over all its element's atoms, and its marks are the means around their 10% and 90% points. Its count includes its share of the bonds, so a formally empty shell has one too.", "Energies are from the valence-band top, and states are counted down to −17 eV. A shell may have gaps between its marks, so its centre is a mean and needn't be a level. Weight in a distant band can pull a mark far out, and the centre too.", "The shares of the highest filled and the lowest empty state are means over any states that are degenerate with them. Those within 0.3 eV can differ, since a flatter band nearby can outweigh that state.", "The rest of the states lies in shells that aren't named, such as most elements' outer s, or in no orbital, as between the atoms. Most metals' empty p shells aren't projected on, so their neighbours' counts and shares take in part of that weight.", "The empty d shells of Ba and Ca are projected on for the shares, and not for the counts.", "The d shells of Ba and Ca are wide enough to take in part of the neighbours' states, so their weight in the filled states can be too high.", "These states are calculated without spin–orbit coupling, which would split Ba 5p and Br 4p.", "The remaining notes are on the crystal's structure and ground state.", "The gap of a halide in r²SCAN+rVV10 is typically 25 to 35% too narrow, by our tests."], "values": {"filled_shells": {"Ba 5p": {"electrons_per_atom": 6.0, "centre_eV": -11.67, "lower_mark_eV": -12.3, "upper_mark_eV": -11.6}, "Ge 4s": {"electrons_per_atom": 2.0, "centre_eV": -5.94, "lower_mark_eV": -8.4, "upper_mark_eV": -0.3}, "Ge 4p": {"electrons_per_atom": 1.6, "centre_eV": null, "lower_mark_eV": null, "upper_mark_eV": -2.4}, "Br 4p": {"electrons_per_atom": 5.6, "centre_eV": -1.81, "lower_mark_eV": -3.0, "upper_mark_eV": -0.9}}, "shares_within_0.3_eV_of_the_valence_band_top_percent": {"Br 4p": 73, "Ge 4s": 22, "Ca 3d": 2, "Ba 5d": 2, "the rest": 2}, "shares_within_0.3_eV_of_the_conduction_band_bottom_percent": {"Ge 4p": 61, "Ca 3d": 15, "Br 4p": 12, "the rest": 12}, "shares_of_the_highest_filled_state_percent": {"Br 4p": 76, "Ge 4s": 21, "Ca 3d": 1, "the rest": 1}, "shares_of_the_lowest_empty_state_percent": {"Ge 4p": 62, "Ca 3d": 17, "Br 4p": 9, "the rest": 12}}, "structure": {"cell": {"a": 6.633, "b": 8.833, "c": 6.915, "beta": 90.48}, "sites": [["Ba", "1a", 0, 0, 0], ["Ca", "2l", 0.5, 0.261, 0.5], ["Ge", "1b", 0, 0.5, 0], ["Br", "2m", 0.2649, 0, 0.6229], ["Br", "2n", 0.248, 0.5, 0.6604], ["Br", "4o", 0.2549, 0.2787, 0.1541]], "relaxed_in": "r²SCAN+rVV10", "starting_structure": "a calculated one from the Alexandria database"}, "ground_state": {"method": "r²SCAN+rVV10", "program": "our DFT code", "energy_above_hull_meV_per_atom": 66, "magnetic_order": "none"}, "notes_on_the_results": {"notes": ["Part of Ge 4p lies far down, among the s bands, which pull its lower mark down to −13.9 eV, and can pull its centre too, which comes out at −4.15 eV, so neither is given as a value.", "The highest energy at which Ba 5p holds most of the states is −11.63 eV, and the next band begins 4.35 eV above that."]}, "run_times": {"this_property": ["Our DFT code, r²SCAN+rVV10 single point with density of states, 2 runs (12 atoms, 48 k-points, 504-point k-mesh for the density of states): 50 to 65 s each on 16 vCPUs (Intel Xeon).", "Of these, the runs added for the analysis of the shells (methods run: r²SCAN+rVV10) used 17 vCPU-minutes.", "Of these, the runs added for the analysis of the band edges (methods run: r²SCAN+rVV10) used 13 vCPU-minutes.", "A calculation may also rest on runs that weren't added for it."]}}